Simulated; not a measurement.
{"formula": "C13H14OS", "space_group": "P-1", "property": "electric field gradients and quadrupole couplings", "method": {"name": "r²SCAN+rVV10", "program": "dft", "known_error": "In our tests on 74 crystals, 83 quadrupole couplings of various elements lay typically 10% from the measured ones, and within 25% four times in five, though small ones can be far off."}, "notes": ["The gradients are for atoms at rest. Vzz is the tensor's principal value of largest size. A coupling is the size of eQVzz/h, for the isotope's tabulated quadrupole moment Q (Stone, IAEA, INDC(NDS)-0833, 2021). A site's number counts its element's sites in the structure's order.", "Our tests had no ²H. Where water or a CH₃, NH₃ or NH₄ group turns, a measured coupling is an average, and can be far smaller.", "The remaining notes are on the crystal's structure and ground state.", "In a crystal of molecules, the gap in r²SCAN+rVV10 was typically 35 to 45% narrower than by G₀W₀ in our tests."], "caution": "Some of these results are doubtful; see the notes after them.", "values": {"sites": {"C1": {"Vzz_1e21_V_per_m2": 0.4, "asymmetry": 0.54}, "C2": {"Vzz_1e21_V_per_m2": -0.51, "asymmetry": 0.87}, "C3": {"Vzz_1e21_V_per_m2": 0.79, "asymmetry": 0.45}, "C4": {"Vzz_1e21_V_per_m2": 0.93, "asymmetry": 0.35}, "C5": {"Vzz_1e21_V_per_m2": 1.8, "asymmetry": 0.33}, "C6": {"Vzz_1e21_V_per_m2": -4.21, "asymmetry": 0.3}, "C7": {"Vzz_1e21_V_per_m2": 2.63, "asymmetry": 0.28}, "C8": {"Vzz_1e21_V_per_m2": 3.34, "asymmetry": 0.11}, "C9": {"Vzz_1e21_V_per_m2": 3.76, "asymmetry": 0.05}, "C10": {"Vzz_1e21_V_per_m2": 1.94, "asymmetry": 0.66}, "C11": {"Vzz_1e21_V_per_m2": -3.7, "asymmetry": 0.18}, "C12": {"Vzz_1e21_V_per_m2": 3.03, "asymmetry": 0.09}, "C13": {"Vzz_1e21_V_per_m2": 3.47, "asymmetry": 0.24}, "H1": {"Vzz_1e21_V_per_m2": 2.67, "asymmetry": 0.03, "isotope": "2H", "quadrupole_coupling_size_MHz": 0.185, "highest_NQR_line_MHz": 0.14}, "H2": {"Vzz_1e21_V_per_m2": 2.75, "asymmetry": 0.02, "isotope": "2H", "quadrupole_coupling_size_MHz": 0.19, "highest_NQR_line_MHz": 0.143}, "H3": {"Vzz_1e21_V_per_m2": 2.83, "asymmetry": 0.03, "isotope": "2H", "quadrupole_coupling_size_MHz": 0.196, "highest_NQR_line_MHz": 0.148}, "H4": {"Vzz_1e21_V_per_m2": 2.73, "asymmetry": 0.04, "isotope": "2H", "quadrupole_coupling_size_MHz": 0.188, "highest_NQR_line_MHz": 0.143}, "H5": {"Vzz_1e21_V_per_m2": 2.67, "asymmetry": 0.04, "isotope": "2H", "quadrupole_coupling_size_MHz": 0.185, "highest_NQR_line_MHz": 0.14}, "H6": {"Vzz_1e21_V_per_m2": 2.78, "asymmetry": 0.04, "isotope": "2H", "quadrupole_coupling_size_MHz": 0.192, "highest_NQR_line_MHz": 0.146}, "H7": {"Vzz_1e21_V_per_m2": 2.9, "asymmetry": 0.09, "isotope": "2H", "quadrupole_coupling_size_MHz": 0.2, "highest_NQR_line_MHz": 0.155}, "H8": {"Vzz_1e21_V_per_m2": 2.72, "asymmetry": 0.02, "isotope": "2H", "quadrupole_coupling_size_MHz": 0.188, "highest_NQR_line_MHz": 0.142}, "H9": {"Vzz_1e21_V_per_m2": 2.87, "asymmetry": 0.07, "isotope": "2H", "quadrupole_coupling_size_MHz": 0.198, "highest_NQR_line_MHz": 0.152}, "H10": {"Vzz_1e21_V_per_m2": 2.71, "asymmetry": 0.02, "isotope": "2H", "quadrupole_coupling_size_MHz": 0.187, "highest_NQR_line_MHz": 0.141}, "H11": {"Vzz_1e21_V_per_m2": 2.79, "asymmetry": 0.04, "isotope": "2H", "quadrupole_coupling_size_MHz": 0.193, "highest_NQR_line_MHz": 0.146}, "H12": {"Vzz_1e21_V_per_m2": 2.61, "asymmetry": 0.03, "isotope": "2H", "quadrupole_coupling_size_MHz": 0.18, "highest_NQR_line_MHz": 0.137}, "H13": {"Vzz_1e21_V_per_m2": 2.87, "asymmetry": 0.05, "isotope": "2H", "quadrupole_coupling_size_MHz": 0.198, "highest_NQR_line_MHz": 0.151}, "H14": {"Vzz_1e21_V_per_m2": 2.82, "asymmetry": 0.03, "isotope": "2H", "quadrupole_coupling_size_MHz": 0.195, "highest_NQR_line_MHz": 0.147}, "O": {"Vzz_1e21_V_per_m2": 15.2, "asymmetry": 0.06, "Vzz_axis": "at 28° to its shortest bond (to C)", "isotope": "17O", "quadrupole_coupling_size_MHz": 9.42, "highest_NQR_line_MHz": 2.82}, "S": {"Vzz_1e21_V_per_m2": -20.1, "asymmetry": 0.68, "isotope": "33S", "quadrupole_coupling_size_MHz": 33.7, "highest_NQR_line_MHz": 18.1}}}, "structure": {"cell": {"a": 7.49, "b": 8.437, "c": 9.747, "alpha": 81.83, "beta": 75.76, "gamma": 62.47}, "sites": [["C", "2i", 0.0373, 0.2527, 0.4122], ["C", "2i", 0.0585, 0.6674, 0.4422], ["C", "2i", 0.1071, 0.7961, 0.3319], ["C", "2i", 0.194, 0.7196, 0.1845], ["C", "2i", 0.2076, 0.0109, 0.0895], ["C", "2i", 0.2341, 0.8452, 0.0729], ["C", "2i", 0.2334, 0.2857, 0.9835], ["C", "2i", 0.2568, 0.1131, 0.9701], ["C", "2i", 0.2804, 0.3822, 0.8658], ["C", "2i", 0.331, 0.0385, 0.8343], ["C", "2i", 0.3549, 0.8613, 0.8205], ["C", "2i", 0.3531, 0.3085, 0.7315], ["C", "2i", 0.3784, 0.139, 0.7158], ["H", "2i", 0.0335, 0.0785, 0.6691], ["H", "2i", 0.0465, 0.3689, 0.5912], ["H", "2i", 0.0765, 0.3447, 0.3348], ["H", "2i", 0.0691, 0.7784, 0.6249], ["H", "2i", 0.0875, 0.6808, 0.155], ["H", "2i", 0.1792, 0.1294, 0.4154], ["H", "2i", 0.1507, 0.0656, 0.1938], ["H", "2i", 0.1993, 0.543, 0.446], ["H", "2i", 0.1774, 0.3416, 0.0879], ["H", "2i", 0.2167, 0.8295, 0.3625], ["H", "2i", 0.263, 0.5152, 0.8762], ["H", "2i", 0.3375, 0.5958, 0.1839], ["H", "2i", 0.39, 0.3857, 0.64], ["H", "2i", 0.4335, 0.0819, 0.612], ["O", "2i", 0.3067, 0.7737, 0.9415], ["S", "2i", 0.4345, 0.7529, 0.672]], "relaxed_in": "r²SCAN+rVV10", "starting_structure": "a measured one from the Crystallography Open Database"}, "ground_state": {"method": "r²SCAN+rVV10", "program": "dft", "energy_above_hull_meV_per_atom": 139, "magnetic_order": "none"}, "notes_on_the_results": {"notes": ["By Löwdin's projections, O's p orbital along the axis of Vzz holds 1.26 electrons, and the two across it 1.68 each on average. These counts move charge from anions to cations, so they compare only between sites with like neighbours, and to about 0.03 electron. In our tests such counts followed large changes of a gradient, but not always those of about 10%.", "Where the asymmetry is near 1, Vzz's sign and axis say little.", "The remaining notes are on the crystal's structure and ground state.", "Its volume ends 8% smaller than in the measured structure from which it began. The calculation leaves out thermal and zero-point expansion."]}, "run_times": {"this_property": ["r²SCAN+rVV10 single point with electric field gradients (58 atoms, 80 k-points): 20 s on 16 vCPUs (AMD EPYC).", "r²SCAN+rVV10 single point (58 atoms, 80 k-points): 30 s on 16 vCPUs (AMD EPYC).", "Together these used 13 vCPU-minutes."]}}